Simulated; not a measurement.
{"series": "On GaF₃(01-12) with one added GaF₃ unit, a reagent hands one acac to one Ga atom, and leaves with one of the surface's halogen atoms", "what_changes": "the reagent", "about": "These values are gathered from the members' own records, and the series may have further members that aren't given here. A pair of members is compared in the methods that have both. The methods disagree on it if two put it in opposite orders, each by more than any stated margin, and it's otherwise too close to tell if one is within that margin. Signs are counted likewise. A percentage is null where the mean size is within the margin. Agreement between methods doesn't show that they're right.", "quantities": [{"quantity": "the adsorption energy, in eV", "methods_and_checks": ["A model of a step in thermal atomic layer etching. Materials and reagents are varied systematically, so this pair needn't be a known or workable etch. A star marks what is bound to the surface. Each gas is the one written molecule, though some would condense or form dimers, as those of Al and Ga do strongly. Plane-wave PAW DFT on slabs in the DFT code, with no zero-point terms. A learned potential proposed the structures, r²SCAN+rVV10 converged them, and any other method is a single point on those. This sort missed our check against the temperatures at which chlorosilanes begin to exchange Cl for F on fluoride powders, which tests only an order. Over 14 cases, the path's highest point over the free reagent in r²SCAN+rVV10 put 16 of 22 like pairs (73%) in the measured order, where the mark was 75% and chance gives 50%. No other reagent or sort of surface was tested. Si(CH₃)₄, which doesn't react, lay above SiCl₄ on 5 of the 5 fluorides that have both values, where the mark was 5 of 6. No single step's measured barrier was found. RPBE has no dispersion term, so can put a state that dispersion binds, as it does a large adsorbed molecule, far too high. The methods' agreement is therefore also counted without it. A search with twice the effort and another seed led DFT to a highest saddle or a product over 0.1 eV lower in 8 of 28 repeated cases (by up to 1.19 eV), and to another sort of outcome in 3. On bare oxides alone, it found a lower one in 4 of 7. "], "members": [{"member": "Hacac", "note": "F* + Hacac → acac* + HF. acac is acetylacetonate. Its own record lists a doubt.", "r²SCAN+rVV10": -2.25, "HSE06-D3(BJ)": -1.98, "rev-vdW-DF2": -1.88, "RPBE": -0.72, "ωB97M-V": -2.2}, {"member": "Sn(acac)₂", "note": "F* + Sn(acac)₂ → acac* + SnF(acac). acac is acetylacetonate. The gas is bound as an adduct, by its Sn to the surface's F. Its own record lists a doubt.", "r²SCAN+rVV10": -2.2, "HSE06-D3(BJ)": -2.01, "rev-vdW-DF2": -1.7, "RPBE": -0.28}], "agreement": {"margin": 0.03, "all methods but RPBE": {"on_each_member's_sign": {"agree": 2, "disagree": 0}, "on_each_pair's_order": {"agree": 0, "disagree": 0, "too_close_to_tell": 1}}, "all methods": {"on_each_member's_sign": {"agree": 2, "disagree": 0}, "on_each_pair's_order": {"agree": 0, "disagree": 0, "too_close_to_tell": 1}}, "HSE06-D3(BJ) against r²SCAN+rVV10": {"on_each_member's_sign": {"agree": 2, "disagree": 0}, "on_each_pair's_order": {"agree": 0, "disagree": 0, "too_close_to_tell": 1}, "mean_difference": 0.23, "mean_absolute_difference_as_percent_of_the_mean_size": 10.3, "mean_absolute_difference_in_changes_between_members_as_percent_of_their_mean_size": 160.0}, "rev-vdW-DF2 against r²SCAN+rVV10": {"on_each_member's_sign": {"agree": 2, "disagree": 0}, "on_each_pair's_order": {"agree": 1, "disagree": 0}, "mean_difference": 0.435, "mean_absolute_difference_as_percent_of_the_mean_size": 19.6, "mean_absolute_difference_in_changes_between_members_as_percent_of_their_mean_size": 260.0}, "RPBE against r²SCAN+rVV10": {"on_each_member's_sign": {"agree": 2, "disagree": 0}, "on_each_pair's_order": {"agree": 1, "disagree": 0}, "mean_difference": 1.73, "mean_absolute_difference_as_percent_of_the_mean_size": 77.5, "mean_absolute_difference_in_changes_between_members_as_percent_of_their_mean_size": 780.0}}}, {"quantity": "the reaction energy, in eV", "methods_and_checks": ["A model of a step in thermal atomic layer etching. Materials and reagents are varied systematically, so this pair needn't be a known or workable etch. A star marks what is bound to the surface. Each gas is the one written molecule, though some would condense or form dimers, as those of Al and Ga do strongly. Plane-wave PAW DFT on slabs in the DFT code, with no zero-point terms. A learned potential proposed the structures, r²SCAN+rVV10 converged them, and any other method is a single point on those. This sort missed our check against the temperatures at which chlorosilanes begin to exchange Cl for F on fluoride powders, which tests only an order. Over 14 cases, the path's highest point over the free reagent in r²SCAN+rVV10 put 16 of 22 like pairs (73%) in the measured order, where the mark was 75% and chance gives 50%. No other reagent or sort of surface was tested. Si(CH₃)₄, which doesn't react, lay above SiCl₄ on 5 of the 5 fluorides that have both values, where the mark was 5 of 6. No single step's measured barrier was found. RPBE has no dispersion term, so can put a state that dispersion binds, as it does a large adsorbed molecule, far too high. The methods' agreement is therefore also counted without it. A search with twice the effort and another seed led DFT to a highest saddle or a product over 0.1 eV lower in 8 of 28 repeated cases (by up to 1.19 eV), and to another sort of outcome in 3. On bare oxides alone, it found a lower one in 4 of 7. "], "members": [{"member": "Hacac", "note": "F* + Hacac → acac* + HF. acac is acetylacetonate. The surface after is in the lowest form that was found with the ligand on that atom, and not the path's own. r²SCAN+rVV10 chose that product, and in RPBE the path's own is lower. Its own record lists a doubt.", "r²SCAN+rVV10": -0.9, "rev-vdW-DF2": -0.68, "RPBE": 0.47, "HSE06-D3(BJ)": -0.75, "ωB97M-V": -0.98}, {"member": "Sn(acac)₂", "note": "F* + Sn(acac)₂ → acac* + SnF(acac). acac is acetylacetonate. The surface after is in the lowest form that was found with the ligand on that atom, and not the path's own. Its own record lists a doubt.", "r²SCAN+rVV10": -1.13, "rev-vdW-DF2": -0.95, "RPBE": -0.1, "HSE06-D3(BJ)": -0.98, "ωB97M-V": -1.13}], "agreement": {"margin": 0.03, "all methods but RPBE": {"on_each_member's_sign": {"agree": 2, "disagree": 0}, "on_each_pair's_order": {"agree": 1, "disagree": 0}}, "all methods": {"on_each_member's_sign": {"agree": 1, "disagree": 1}, "on_each_pair's_order": {"agree": 1, "disagree": 0}}, "rev-vdW-DF2 against r²SCAN+rVV10": {"on_each_member's_sign": {"agree": 2, "disagree": 0}, "on_each_pair's_order": {"agree": 1, "disagree": 0}, "mean_difference": 0.2, "mean_absolute_difference_as_percent_of_the_mean_size": 19.7, "mean_absolute_difference_in_changes_between_members_as_percent_of_their_mean_size": 17.4}, "HSE06-D3(BJ) against r²SCAN+rVV10": {"on_each_member's_sign": {"agree": 2, "disagree": 0}, "on_each_pair's_order": {"agree": 1, "disagree": 0}, "mean_difference": 0.15, "mean_absolute_difference_as_percent_of_the_mean_size": 14.8, "mean_absolute_difference_in_changes_between_members_as_percent_of_their_mean_size": 0.0}, "ωB97M-V against r²SCAN+rVV10": {"on_each_member's_sign": {"agree": 2, "disagree": 0}, "on_each_pair's_order": {"agree": 1, "disagree": 0}, "mean_difference": -0.04, "mean_absolute_difference_as_percent_of_the_mean_size": 3.9, "mean_absolute_difference_in_changes_between_members_as_percent_of_their_mean_size": 34.8}, "RPBE against r²SCAN+rVV10": {"on_each_member's_sign": {"agree": 1, "disagree": 1}, "on_each_pair's_order": {"agree": 1, "disagree": 0}, "mean_difference": 1.2, "mean_absolute_difference_as_percent_of_the_mean_size": 118.2, "mean_absolute_difference_in_changes_between_members_as_percent_of_their_mean_size": 147.8}}}]}